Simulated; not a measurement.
{"formula": "LaCoZn", "space_group": "C2/m", "property": "altermagnetism and spin splitting", "method": {"name": "r²SCAN", "program": "dft", "known_error": "Its classing of a given order agreed with a second analysis for all 137 antiferromagnets in our tests, so it is as sure as the calculated order and structure."}, "notes": ["These values belong to the calculated collinear order, which may well not be the real one, and another order would have others.", "The remaining notes are on the crystal's structure and ground state.", "r²SCAN puts the magnetic metals Cr, Fe and Co too low in energy beside many of their compounds, so one that has been made can seem unstable, most of all where that element is among its competing phases.", "r²SCAN can give a metal moments that are too large, or that the real one lacks, and can choose the wrong order."], "values": {"is_altermagnet": false, "largest_spin_moment_within_a_sphere_μB": 1.33}, "structure": {"cell": {"a": 12.067, "b": 4.14, "c": 5.135, "beta": 104.19}, "sites": [["La", "4i", 0.115, 0, 0.314], ["Co", "4i", 0.2154, 0, 0.9116], ["Zn", "4i", 0.4066, 0, 0.2197]], "relaxed_in": "r²SCAN", "starting_structure": "a calculated one from the Open Quantum Materials Database"}, "ground_state": {"method": "r²SCAN", "program": "dft", "energy_above_hull_meV_per_atom": 61, "magnetic_order": "antiferromagnetic"}, "notes_on_the_results": {"notes": ["In the calculated order, spins are parallel out to 4.14 Å, and opposed in all of the Co–Co pairs at 4.96 Å and in all at 5.13 Å. The real crystal's pattern can be another.", "It isn't an altermagnet, since a translation takes one spin's atoms to the other's, which makes the two spins' bands the same at every k-point. None of the orders that were searched is one."]}}